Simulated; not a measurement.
{"formula": "Ag2PdO2", "space_group": "Immm", "property": "relaxed structure and ground state", "method": {"name": "PBE+D3", "program": "dft", "in_general": "The crystal is relaxed with density functional theory in a plane-wave PAW code, using PBE+D3, with spin. That is PBE, a GGA functional, with the D3(BJ) correction for dispersion forces. DFT starts from a learned potential's guess (PET-MAD or PET-OMat) where that lies near the starting structure, and from the starting structure too where the guess goes far. A few collinear magnetic orders are tried wherever a moment survives, and the relaxation keeps the starting symmetry unless such an order lowers it. All this is at 0 K, for perfectly ordered crystals, without zero-point energy, spin–orbit coupling or a Hubbard U."}, "values": {"volume_Å3_per_atom": 13.58, "density_g_per_cm3": 8.66, "formation_energy_eV_per_atom": -0.177, "band_gap_eV": 0.0, "magnetic_order": "none"}, "structure": {"cell": {"a": 2.997, "b": 4.557, "c": 9.947}, "sites": [["Ag", "4i", 0, 0, 0.3594], ["Pd", "2a", 0, 0, 0], ["O", "4j", 0.5, 0, 0.1408]], "relaxed_in": "PBE+D3", "starting_structure": "a measured one from the Crystallography Open Database", "before_relaxation": {"space_group": "Immm", "cell": {"a": 3.008, "b": 4.555, "c": 9.898}, "sites": [["Ag", "4i", 0, 0, 0.3576], ["Pd", "2a", 0, 0, 0], ["O", "4j", 0.5, 0, 0.1373]]}}, "measured": ["Measured at an unlisted temperature: a = 3.008 Å, b = 4.555 Å and c = 9.898 Å (Schreyer and Jansen, Solid State Sciences, 2001; COD 1509691). The relaxed volume is 0.2% larger. In the measured cell, the relaxed fractional coordinates put every atom within 0.04 Å of its measured place."], "notes_on_the_results": {"notes": ["Relaxed Ag₂PdO₂: space group Immm, 5 atoms in the primitive cell, 13.58 Å³ per atom, 8.66 g/cm³", "Neighbours: Ag has 4 O (2 at 2.28 and 2 at 2.64 Å, the nearest two 180° apart), 3 Ag (1 at 2.80 and 2 at 3.00 Å) and 4 Pd at 3.06 Å. Pd has 4 O at 2.05 Å, 2 Pd at 3.00 Å and 8 Ag at 3.06 Å. O has 2 Pd at 2.05 Å (94° apart) and 4 Ag (2 at 2.28 and 2 at 2.64 Å).", "Formation energy: −0.177 eV per atom, from fcc Ag (space group Fm-3m), fcc Pd (space group Fm-3m) and O₂ molecules.", "Magnetism: no moments. No lower state came from starting with parallel spins.", "Band gap (PBE+D3): none, or under 0.05 eV, as the valence and conduction bands touch or nearly do. They are at most 0.02 eV apart, and the search goes no further. The density of states at the Fermi level, averaged over about 0.1 eV, is 0.04 per eV per atom."]}, "run_times": {"this_calculation": ["PBE+D3 single point, 4 runs (5 atoms): from 2 s (480 k-points, light settings) to 7 s (480 k-points, spin-polarised, light settings) on 4 vCPUs (AMD EPYC), summing to 17 s.", "PBE+D3 relaxation, 3 runs (5 atoms): from 14 s (512 k-points, 5 steps) to 22 s (1,296 k-points, 5 steps) on 4 vCPUs (AMD EPYC), summing to 56 s.", "PBE+D3 single point with band energies, 2 runs (5 atoms, 648 k-points): 4 s (bands at 16 k-points) and 10 s (bands at 478 k-points) on 4 vCPUs (AMD EPYC).", "PBE+D3 single point with band energies (5 atoms, 648 k-points, bands at 1,737 k-points): 9 s on 16 vCPUs (AMD EPYC).", "s-dftd3, D3 dispersion energies at several volumes (5 atoms): 1 s on 4 vCPUs (AMD EPYC).", "Together these used 8.3 vCPU-minutes."]}}